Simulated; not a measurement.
{"formula": "BaHI", "space_group": "P4/nmm", "property": "band gap", "method": {"name": "HSE06, without phonons or spin–orbit coupling, but for the values that name the coupling", "program": "dft", "known_error": "In our tests on 150 semiconductors to which it gave 1 to 4 eV, HSE06 missed the measured gap by 0.3 eV on average, and was up to about 1 eV too narrow in ionic ones."}, "notes": ["The change that spin–orbit coupling makes to the gap is from HSE06 made self-consistent with it.", "In our tests on 16 gaps under 4 eV, HSE06 with the coupling was 0.2 eV narrower than measured on average, and it can be 1 eV narrower in an ionic crystal."], "structure": {"origin_choice": 2, "cell": {"a": 4.713, "c": 7.689}, "sites": [["Ba", "2c", 0.25, 0.25, 0.1731], ["H", "2a", 0.75, 0.25, 0], ["I", "2c", 0.25, 0.25, 0.6591]], "relaxed_in": "r²SCAN+rVV10", "starting_structure": "a measured one from the Crystallography Open Database"}, "values": {"band_gap_eV": 3.58, "gap_type": "direct", "valence_top_at": "Z", "conduction_bottom_at": "Z", "least_direct_gap_eV": 3.58, "band_gap_with_spin_orbit_eV": 3.46, "least_direct_gap_with_spin_orbit_eV": 3.46}, "ground_state": {"method": "r²SCAN+rVV10", "program": "dft", "energy_above_hull_meV_per_atom": 0, "band_gap_eV": 3.05, "band_gap_with_spin_orbit_eV": 2.95, "magnetic_order": "none"}, "run_times": {"this_property": ["HSE06 single point with band energies (6 atoms, 32 k-points, bands at 2 k-points): 5 s on 16 vCPUs (AMD EPYC).", "HSE06 single point (6 atoms, 32 k-points): 6 s on 16 vCPUs (AMD EPYC).", "HSE06+SOC single point (6 atoms, 32 k-points): 29 s on 16 vCPUs (AMD EPYC).", "Together these used 11 vCPU-minutes."]}}